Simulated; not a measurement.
{"material": "amorphous As₁₆Ge₁₅Te₆₉", "family": "infrared chalcogenide glasses", "design": {"base": "Te", "second": "Ge", "second_percent": 15, "third": "As", "third_percent": 16, "fourth": null, "fourth_percent": 0}, "nominal_atomic_percent": {"As": 16.0, "Ge": 15.0, "Te": 69.0}, "method": "One cell of this glass, which learned potentials quenched from the melt and DFT then relaxed. One cell's values scatter about the glass's. The melts were cooled under a load, which was chosen to bring six trial glasses near their measured densities. So fast a quench leaves more disorder than a real glass has, and the composition may really crystallise or unmix. The cells were relaxed in r²SCAN+rVV10 at one k-point, without spin, first by VASP and then more tightly by our DFT code, which moved this cell's atoms by up to 0.06 Å. The density, the neighbours, the spectrum and HSE06's levels are our DFT code's, of the cells as it left them. The moduli, the formation energy and any dielectric constant are VASP's, of the cells as VASP had left them. A cell counts as relaxed if no force is over 0.15 eV/Å. A learned potential proposes how the ions follow a strain or a field, and directions in which it slides are pinned. That can leave one cell's modulus a fifth too high. The moduli are Voigt's averages, an upper bound. Neighbours are counted within 0.4 Å of the sum of their covalent radii but not across four-membered rings, and their means are over the atoms. The mean bond length averages each kind of bond's median. The formation energy is from the elements' crystals and molecules, whose runs had their own cutoff and k-meshes, with no correction. The electrons' responses are plain r²SCAN's. The spectrum is our DFT code's, of independent electrons on a 2×2×2 mesh, with the empty bands raised by HSE06's shift. Tauc's line is fitted where α is 100,000 to 400,000 per cm. The index is at 1550 nm, from that spectrum alone. The index leaves out the defects' absorption, below the Tauc gap or under 0.25 eV in r²SCAN. From that cut up to the foot of the range of Tauc's fit, or to 0.2 eV above the cut if that is higher, ε₂ is capped by a curve of Tauc's form, (1 − cut/E)², which is scaled to meet the spectrum there, so that ε₂ falls to zero with no step. That shape is a choice. The cut, and the share of ε₂ that the cap keeps, are the whole glass's. A nearly gapless cell's index can be a fifth from the others'. In plain r²SCAN this cell's gap is 0.27 eV at Γ, but it has none on the spectrum's mesh, so a gap at Γ overstates its band gap.", "check_against_measurements": {"summary": "Against measurements on chalcogenide films and glasses, this method's mean error, and its root-mean-square error in a change, were: density 3% low and 4% (32 cases, and 1 with no value); Young's modulus 14% low and 20% (32 cases); index 7% high and 11% (18 cases); dielectric constant κ 4% high and 24% (8 cases, and 2 with no value); Tauc gap 22% low and 29% (27 cases). Over amorphous materials of all sorts, they were 1% high and 2% for 50 bond lengths, and 1% high and 13% for 53 coordination numbers. Between like materials the Tauc gap did no better than predicting no change. There were too few cases to judge dielectric constant κ. No formation energy or thermal conductivity was compared. The check didn't have the cap on the spectrum, or our DFT code's relaxation, spectra and levels, so the errors with those are untested.", "properties": {"density": {"bar": "met", "least_change_taken_as_resolved": "10%"}, "Young's modulus": {"bar": "missed, with an error in a change of 20%, against a bar of 13% and 44% for predicting no change", "least_change_taken_as_resolved": "22%"}, "refractive index": {"bar": "missed, with an error in a change of 11%, against a bar of 3.5% and 22% for predicting no change", "least_change_taken_as_resolved": "13%"}, "mean bond length": {"bar": "missed, with an error in a change of 2.7% among films, against a bar of 2% and 22% for predicting no change", "least_change_taken_as_resolved": "4%"}, "mean coordination number": {"bar": "missed, with an error in a change of 13% (15% among films), against a bar of 10% and 69% for predicting no change", "least_change_taken_as_resolved": "17%"}}, "failed": {"Tauc gap, between like materials": "an error in a change of 29%, against a bar of 9% and 24% for predicting no change"}}, "atoms_in_the_cell": {"As": 16, "Ge": 15, "Te": 69}, "density_g_per_cm3": 5.438, "youngs_modulus_gpa": null, "mean_coordination": 2.52, "mean_bond_length_angstrom": 2.67, "formation_energy_ev_per_atom": 0.086, "refractive_index": 4.563, "tauc_gap_ev": 0.619, "bulk_modulus_gpa": null, "shear_modulus_gpa": null, "hse06_gap_between_levels_at_gamma_ev": 0.389, "failures": ["It gave no response to a field. As VASP had left it, its gap in r²SCAN is under 0.25 eV, which is too narrow for a finite field."], "structure_from_the_learned_potential": {"cubic_cell_side_angstrom": 14.863, "positions_angstrom": {"As": [[8.012, 12.406, 9.42], [9.86, 12.26, 7.765], [2.32, 3.774, 3.023], [3.243, 4.038, 0.723], [12.299, 4.994, 10.976], [2.541, 12.943, 8.265], [14.308, 12.784, 2.354], [12.756, 9.76, 8.029], [14.359, 3.951, 9.95], [5.777, 5.041, 11.666], [6.901, 2.725, 6.416], [8.042, 7.948, 0.704], [12.91, 5.867, 14.58], [10.734, 10.443, 9.221], [4.805, 12.517, 10.987], [9.312, 2.344, 12.281]], "Ge": [[11.601, 8.922, 5.965], [0.759, 6.561, 2.547], [5.122, 13.792, 14.503], [0.393, 9.322, 9.708], [2.624, 12.293, 12.122], [8.187, 4.013, 3.086], [7.423, 7.023, 4.86], [3.041, 1.152, 5.868], [9.844, 1.074, 4.729], [13.176, 5.939, 7.533], [2.726, 2.719, 12.063], [7.888, 12.882, 2.06], [5.152, 4.404, 5.745], [4.348, 2.56, 9.028], [9.142, 9.935, 3.863]], "Te": [[11.289, 6.616, 9.174], [3.646, 7.972, 4.944], [11.159, 14.288, 14.381], [9.159, 10.857, 1.076], [6.301, 11.606, 7.627], [4.937, 1.321, 11.752], [2.578, 9.93, 2.496], [10.832, 2.853, 10.201], [5.307, 13.032, 2.101], [2.087, 12.616, 2.886], [13.511, 3.384, 7.533], [13.547, 9.093, 11.851], [6.874, 3.575, 9.036], [8.871, 4.667, 5.632], [14.482, 6.533, 12.505], [9.471, 14.597, 11.968], [3.343, 4.874, 10.592], [5.734, 9.063, 1.46], [2.999, 1.259, 3.224], [1.579, 1.192, 10.331], [13.554, 12.059, 7.025], [0.311, 10.534, 5.408], [0.573, 6.744, 8.556], [9.421, 1.161, 7.307], [2.56, 14.118, 13.982], [7.391, 1.477, 3.81], [2.828, 3.628, 6.75], [5.651, 5.051, 3.242], [12.165, 11.897, 10.878], [1.224, 3.144, 14.142], [12.516, 6.634, 5.134], [6.401, 1.212, 14.195], [14.588, 8.833, 1.647], [7.204, 6.606, 10.037], [5.231, 0.405, 7.027], [1.047, 14.524, 6.756], [10.422, 5.38, 13.889], [0.795, 12.473, 10.232], [7.044, 5.471, 0.125], [2.71, 8.538, 11.282], [9.306, 7.191, 2.848], [12.062, 8.109, 0.657], [11.001, 13.668, 4.224], [5.114, 6.673, 7.054], [7.455, 9.072, 11.302], [1.111, 6.795, 5.111], [6.202, 11.868, 13.098], [7.469, 0.1, 9.768], [5.119, 6.805, 13.513], [14.181, 0.392, 1.508], [9.038, 8.829, 6.528], [13.613, 1.545, 10.837], [6.246, 9.663, 4.068], [8.862, 0.251, 1.148], [11.334, 14.322, 8.397], [11.874, 10.352, 3.856], [14.588, 4.152, 2.404], [10.374, 11.293, 13.091], [13.582, 0.993, 4.231], [2.697, 6.593, 0.797], [14.141, 11.648, 0.002], [8.4, 12.672, 4.63], [2.595, 10.596, 7.026], [10.006, 8.633, 12.409], [14.024, 13.978, 13.339], [4.758, 10.228, 9.612], [2.286, 10.1, 13.475], [10.97, 2.602, 14.284], [11.573, 2.927, 4.047]]}}, "structure_relaxed_by_dft": {"cubic_cell_side_angstrom": 15.018, "positions_angstrom": {"As": [[8.202, 12.696, 9.348], [10.094, 12.565, 7.748], [2.28, 3.759, 3.167], [3.34, 4.142, 0.945], [12.288, 5.088, 11.01], [2.565, 13.223, 8.428], [14.582, 12.773, 2.226], [12.881, 9.811, 7.852], [14.483, 4.061, 10.141], [5.909, 5.195, 11.514], [6.837, 2.511, 6.497], [8.293, 7.668, 0.401], [13.045, 5.796, 14.817], [10.78, 10.49, 8.985], [4.859, 12.928, 11.088], [9.361, 2.507, 12.635]], "Ge": [[11.759, 8.958, 5.778], [0.817, 6.701, 2.78], [5.224, 14.137, 14.695], [0.225, 9.415, 9.993], [2.679, 12.629, 12.265], [8.202, 3.709, 3.06], [7.55, 6.808, 4.742], [2.884, 1.171, 6.006], [9.788, 0.874, 4.97], [13.319, 6.009, 7.607], [2.855, 3.051, 12.226], [7.976, 12.979, 2.074], [5.204, 4.192, 5.676], [4.24, 2.818, 9.091], [9.102, 9.82, 3.677]], "Te": [[11.181, 6.418, 9.011], [3.733, 7.955, 5.381], [11.083, 14.554, 14.608], [9.324, 11.037, 0.991], [6.448, 11.748, 7.687], [5.23, 1.915, 12.165], [2.682, 9.95, 2.82], [11.109, 2.762, 10.666], [5.365, 13.108, 2.078], [2.137, 12.398, 1.526], [13.808, 3.464, 7.664], [13.643, 8.954, 12.218], [6.753, 4.032, 8.866], [8.904, 4.503, 5.579], [14.789, 6.52, 12.976], [9.508, 14.897, 12.328], [3.394, 5.137, 10.584], [6.092, 9.054, 1.069], [2.634, 1.197, 3.38], [1.78, 1.392, 10.538], [13.675, 12.116, 6.917], [0.607, 11.103, 5.238], [0.488, 6.913, 8.752], [9.921, 1.335, 7.616], [2.692, 14.611, 14.026], [7.307, 1.306, 4.008], [2.836, 3.719, 6.81], [5.736, 4.92, 3.204], [12.282, 11.842, 10.716], [1.338, 3.507, 14.322], [12.834, 6.646, 5.11], [6.487, 1.46, 14.618], [14.89, 8.868, 1.64], [7.25, 7.138, 10.272], [5.081, 0.424, 7.184], [0.936, 14.788, 7.079], [10.547, 5.515, 14.005], [0.841, 12.761, 10.403], [7.109, 5.326, 14.993], [2.57, 8.851, 11.465], [9.412, 7.122, 2.713], [12.312, 8.003, 0.972], [11.007, 13.676, 4.354], [5.54, 6.398, 7.061], [7.475, 9.088, 12.205], [1.109, 7.009, 5.377], [6.272, 12.273, 13.192], [7.828, 0.311, 9.227], [4.993, 6.453, 13.676], [14.093, 0.226, 1.452], [9.19, 8.718, 6.322], [14.007, 1.657, 11.201], [6.269, 9.451, 3.74], [8.938, 0.289, 1.396], [11.629, 14.224, 9.057], [11.769, 10.364, 3.576], [14.796, 4.304, 2.384], [10.564, 11.349, 12.998], [13.601, 0.81, 4.195], [2.989, 6.734, 1.312], [13.529, 11.622, 0.086], [8.448, 12.581, 4.659], [2.579, 10.86, 7.199], [10.32, 8.778, 12.087], [13.939, 13.762, 13.417], [4.845, 10.656, 9.762], [2.265, 10.474, 13.681], [10.952, 2.771, 14.687], [11.56, 2.735, 4.369]]}}, "structure_as_vasp_had_left_it": {"cubic_cell_side_angstrom": 15.023, "positions_angstrom": {"As": [[8.219, 12.693, 9.348], [10.113, 12.574, 7.743], [2.278, 3.752, 3.164], [3.339, 4.137, 0.939], [12.294, 5.1, 11.011], [2.569, 13.214, 8.429], [14.588, 12.799, 2.231], [12.897, 9.808, 7.857], [14.487, 4.064, 10.132], [5.906, 5.186, 11.537], [6.842, 2.53, 6.518], [8.299, 7.687, 0.403], [13.062, 5.802, 14.805], [10.78, 10.484, 8.975], [4.861, 12.917, 11.086], [9.349, 2.526, 12.637]], "Ge": [[11.777, 8.965, 5.774], [0.818, 6.699, 2.781], [5.224, 14.135, 14.693], [0.25, 9.426, 9.995], [2.682, 12.615, 12.271], [8.199, 3.721, 3.067], [7.529, 6.816, 4.747], [2.885, 1.157, 6.005], [9.799, 0.886, 4.982], [13.309, 5.998, 7.6], [2.849, 3.039, 12.224], [7.983, 12.994, 2.077], [5.199, 4.205, 5.7], [4.241, 2.791, 9.094], [9.1, 9.842, 3.707]], "Te": [[11.173, 6.423, 9.009], [3.728, 7.953, 5.399], [11.052, 14.569, 14.613], [9.343, 11.054, 0.998], [6.458, 11.747, 7.687], [5.223, 1.891, 12.156], [2.674, 9.954, 2.819], [11.121, 2.764, 10.681], [5.367, 13.116, 2.078], [2.142, 12.399, 1.509], [13.792, 3.448, 7.661], [13.669, 8.987, 12.231], [6.771, 4.002, 8.891], [8.902, 4.504, 5.596], [14.806, 6.536, 12.959], [9.484, 14.918, 12.315], [3.395, 5.128, 10.586], [6.095, 9.081, 1.066], [2.626, 1.184, 3.373], [1.778, 1.385, 10.522], [13.693, 12.117, 6.924], [0.61, 11.098, 5.227], [0.478, 6.903, 8.743], [9.939, 1.349, 7.623], [2.681, 14.605, 14.028], [7.315, 1.304, 4.013], [2.825, 3.705, 6.815], [5.723, 4.924, 3.22], [12.282, 11.834, 10.715], [1.328, 3.503, 14.324], [12.835, 6.64, 5.099], [6.482, 1.458, 14.611], [14.896, 8.869, 1.634], [7.271, 7.108, 10.278], [5.085, 0.416, 7.193], [0.933, 14.775, 7.078], [10.553, 5.532, 14.007], [0.838, 12.738, 10.405], [7.106, 5.343, 15.007], [2.597, 8.853, 11.467], [9.403, 7.128, 2.723], [12.316, 8.0, 0.972], [11.029, 13.697, 4.356], [5.499, 6.413, 7.096], [7.471, 9.092, 12.189], [1.096, 7.003, 5.386], [6.285, 12.27, 13.19], [7.842, 0.309, 9.23], [4.988, 6.473, 13.679], [14.076, 0.232, 1.42], [9.206, 8.737, 6.336], [14.005, 1.653, 11.202], [6.267, 9.466, 3.743], [8.95, 0.312, 1.414], [11.652, 14.219, 9.072], [11.779, 10.371, 3.565], [14.794, 4.3, 2.375], [10.563, 11.37, 13.013], [13.597, 0.808, 4.197], [2.994, 6.734, 1.314], [13.544, 11.631, 0.09], [8.457, 12.593, 4.665], [2.596, 10.856, 7.187], [10.32, 8.8, 12.084], [13.982, 13.794, 13.453], [4.849, 10.637, 9.76], [2.28, 10.465, 13.704], [10.94, 2.786, 14.696], [11.565, 2.754, 4.373]]}}, "notes_on_the_results": {"why_null": "Values of youngs_modulus_gpa, bulk_modulus_gpa and shear_modulus_gpa that aren't known to be sound are left out."}, "run_times": ["melt and quench on a learned NEP in LAMMPS, and an anneal on PET-MAD-S 1.6, 6 runs (100 atoms): 1,087 to 1,128 s each on 4 vCPUs (AMD EPYC).", "r²SCAN+rVV10 relaxation in our DFT code, 6 runs (100 atoms): 95 to 418 s each on 8 vCPUs (AMD EPYC, Intel Xeon).", "r²SCAN optical spectrum and HSE06 levels in our DFT code, 6 runs (100 atoms): 121 to 417 s each on 16 vCPUs (AMD EPYC, Intel Xeon)."]}